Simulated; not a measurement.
{"material": "A stack of α-In₂Se₃ (fourfold side up), α-In₂Se₃ (fourfold side down) and α-In₂Se₃ (fourfold side down), from the bottom, stacked as AcBbA BaAcB AbBcA", "series": ["3 layers of α-In₂Se₃: the stacking changes"], "method": "Plane-wave PAW DFT in VASP, with static nuclei and a dipole correction, for a free-standing stack. It's relaxed in r²SCAN+rVV10 at 380 eV and 9×9 k-points, and again in each of rev-vdW-DF2, optB86b-vdW and LDA, on that method's own lattice. The lattice is the lone layer's. HSE06-D3(BJ) gives single points on the r²SCAN+rVV10 structures, at 350 eV and 6×6 k-points. Levels are generalised Kohn–Sham ones, on the mesh and the lines of symmetry, or for HSE06 on its mesh and at the main method's edges and valleys. Spin–orbit coupling is left out unless it's named, and starts with spin were tried in r²SCAN+rVV10. Each layer's type of structure is assumed, and it may never have been made in that form. The stacking is chosen, and keeps its threefold symmetry. It needn't be the lowest. Where a gap is closed, or so small that the smearing lets charge cross it, those k-points are too few. So unless a doubt says otherwise, the levels there, and any step and moved electrons, are from single points with 30×30 k-points and a smearing of 0.01 eV. So is the binding energy, while the structures keep the usual settings. The FFT grids are set by hand, so that compared runs share them, and VASP warns wherever one is under its accurate size.", "definitions": "A stacking's letters are its planes' sites from the bottom, with capitals for the anions and a space between layers. Two layers are parallel if the sites run the same way from the first plane of each to its second. The binding energy is against the layers alone on the same lattice, per area of one interface, and a spacing is between the facing planes of atoms. The potential's step is the electrostatic potential in the vacuum above less that below, and so is positive where the dipole points up. An electron's vacuum level is that much higher below than above. The polarisation is the dipole per area, which is ε₀ times the step. The moved electrons are those that cross the middle of a gap as the layers are put together.", "known_errors": ["Against measurements, r²SCAN+rVV10's mean absolute error, as a share of their mean, is 16% for the steps of BN's and four dichalcogenides' parallel stacks of 2 to 6 layers (chiefly Wang et al., arXiv:2108.07659, and Cao et al., arXiv:2407.20303; 14 values, mostly too low; 18% in changes between like cases, with 13 of 16 the right way; mark met); 0.3% for hexagonal layers' lattice constants, against their bulk crystals' (11 values, mostly too high; 2.2% in changes between like cases, with 53 of 53 the right way; mark met); 1.6% for the distances between layers' middles, against their bulk crystals' (13 values, mostly too high; 3.4% in changes between like cases, with 67 of 67 the right way; mark met). The marks are our own, and were set beforehand.", "r²SCAN+rVV10's steps are 10% off measured ones in bilayers and 20% in thicker stacks, for BN and dichalcogenides. It puts MoS₂'s above those of WS₂, MoSe₂ and WSe₂, where the one study of all four puts it lowest.", "The LDA has no long-range dispersion. Its binding energies in an early sample of bilayers differ from r²SCAN+rVV10's by 34% (144 cases, mostly below, and 50% at worst).", "Band edges and gaps weren't checked against measurements. These methods' gaps, HSE06's included, are usually under a free layer's quasiparticle gap."], "doubts": ["Some of these results are doubtful; see the notes after them."], "layers": [{"layer": "α-In₂Se₃ (fourfold side up)", "structure": "of α-In₂Se₃'s type", "r²SCAN+rVV10": {"own_lattice_constant_A": 4.028, "strain_percent": 0.0, "size_of_its_own_step_V": 1.364}}, {"layer": "α-In₂Se₃ (fourfold side down)", "structure": "of α-In₂Se₃'s type", "r²SCAN+rVV10": {"own_lattice_constant_A": 4.028, "strain_percent": 0.0, "size_of_its_own_step_V": 1.364}}], "each_layer_against_the_one_below": ["parallel", "antiparallel"], "lattice_constant_A": {"r²SCAN+rVV10": 4.028, "rev-vdW-DF2": 4.057, "optB86b-vdW": 4.047, "LDA": 3.982}, "binding_energy_meV_per_A2": {"r²SCAN+rVV10": 15.43, "LDA": 10.52}, "spacings_from_the_bottom_A": {"r²SCAN+rVV10": [3.166, 3.104], "rev-vdW-DF2": [3.085, 2.986], "optB86b-vdW": [3.08, 2.987], "LDA": [2.959, 2.853]}, "potential's_step_mV": {"r²SCAN+rVV10": -981.2, "rev-vdW-DF2": -637.8, "optB86b-vdW": -670.0, "LDA": -684.2}, "methods_agree_on_its_sign": "yes", "polarisation_pC_per_m": {"r²SCAN+rVV10": -8.688, "rev-vdW-DF2": -5.647, "optB86b-vdW": -5.932, "LDA": -6.058}, "rise_of_the_mean_potential_at_the_atoms_from_each_layer_to_the_next_mV": {"r²SCAN+rVV10": [113.1, -1099.2], "rev-vdW-DF2": [147.3, -799.3], "rev-vdW-DF2 with spin–orbit coupling": [145.5, -792.7], "optB86b-vdW": [141.9, -824.5], "LDA": [161.9, -864.8]}, "electrons_moved_up_across_each_gap_1e12_per_cm2": {"r²SCAN+rVV10": [-2.34, -6.9]}, "note_on_the_edges": "In r²SCAN+rVV10, rev-vdW-DF2, rev-vdW-DF2 with spin–orbit coupling, optB86b-vdW and LDA the filled and empty bands cross or nearly touch, so there is little or no gap.", "r²SCAN+rVV10_structure": {"cell_A": [[3.4881, -2.0138, 0.0], [3.4881, 2.0138, 0.0], [0.0, 0.0, 41.0]], "fractional_positions": {"Se": "0.0000 0.0000 0.1763; 0.3333 0.3333 0.2495; 0.0000 0.0000 0.3410; 0.3333 0.3333 0.4183; 0.0000 0.0000 0.5098; 0.3333 0.3333 0.5828; 0.0000 0.0000 0.6586; 0.3333 0.3333 0.7501; 0.0000 0.0000 0.8233", "In": "0.6667 0.6667 0.2083; 0.3333 0.3333 0.3107; 0.0000 0.0000 0.4484; 0.6667 0.6667 0.5507; 0.3333 0.3333 0.6887; 0.6667 0.6667 0.7911"}}, "notes_on_the_results": {"doubts": ["In r²SCAN+rVV10, rev-vdW-DF2, rev-vdW-DF2 with spin–orbit coupling, optB86b-vdW and LDA the gap of the stack is under 0.15 eV, or closed (bands that overlap can show as a negative gap, or as a small positive one). So small a gap is rough, since the k-mesh and the smearing can move it by a few hundredths of an eV or more.", "No result for HSE06: VASP's electrons didn't converge."]}, "run_times": ["r²SCAN+rVV10 relaxation in VASP, 3 runs (5 atoms): 115 to 306 s each on 8 vCPUs (AMD EPYC, Intel Xeon).", "r²SCAN+rVV10 relaxation in VASP (15 atoms): 1,714 s on 16 vCPUs (AMD EPYC).", "r²SCAN+rVV10 single point and bands in VASP, 2 runs (15 atoms): 495 to 1,855 s each on 32 vCPUs (AMD EPYC, Intel Xeon).", "r²SCAN+rVV10 single points in VASP (5 atoms): 318 s on 32 vCPUs (Intel Xeon).", "rev-vdW-DF2 relaxation in VASP, 3 runs (5 to 15 atoms): 144 to 1,202 s each on 8 vCPUs (AMD EPYC, Intel Xeon).", "rev-vdW-DF2 single point and bands in VASP (15 atoms): 687 s on 16 vCPUs (AMD EPYC).", "rev-vdW-DF2 single point and bands with spin–orbit coupling in VASP, 2 runs (15 atoms): 1,118 to 4,712 s each on 32 vCPUs (AMD EPYC).", "rev-vdW-DF2 single point and bands in VASP (15 atoms): 519 s on 32 vCPUs (AMD EPYC).", "rev-vdW-DF2 single points in VASP (5 atoms): 93 s on 16 vCPUs (AMD EPYC).", "optB86b-vdW relaxation in VASP, 3 runs (5 to 15 atoms): 130 to 1,128 s each on 8 vCPUs (AMD EPYC, Intel Xeon).", "optB86b-vdW single point and bands in VASP (15 atoms): 706 s on 16 vCPUs (AMD EPYC).", "optB86b-vdW single point and bands in VASP (15 atoms): 491 s on 32 vCPUs (AMD EPYC).", "optB86b-vdW single points in VASP (5 atoms): 218 s on 16 vCPUs (Intel Xeon).", "LDA relaxation in VASP, 3 runs (5 to 15 atoms): 52 to 1,271 s each on 8 vCPUs (AMD EPYC).", "LDA single point and bands in VASP (15 atoms): 308 s on 16 vCPUs (AMD EPYC).", "LDA single point and bands in VASP (15 atoms): 421 s on 32 vCPUs (AMD EPYC).", "LDA single points in VASP (5 atoms): 195 s on 16 vCPUs (Intel Xeon).", "r²SCAN+rVV10 single points with spin in VASP (15 atoms): 4,899 s on 16 vCPUs (AMD EPYC).", "r²SCAN+rVV10 single points of the layers, together and alone, in VASP (15 atoms): 1,670 s on 32 vCPUs (Intel Xeon).", "hybrid's single point in VASP, with no result: 16,445 s on 32 vCPUs (AMD EPYC)."]}